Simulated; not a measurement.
{"formula": "Cs2AgNpO6", "space_group": "I4/mmm", "property": "spin–orbit splittings at the band edges", "method": {"name": "r²SCAN with spin–orbit coupling", "program": "dft", "known_error": "In our tests on 11 semiconductors with no atom heavier than tellurium, r²SCAN's split-off energies were typically 5% under the measured ones (in Carrier and Wei, arXiv:cond-mat/0403409), while its gaps are usually too narrow, and its spin splittings have had only one test against measurement (Sakano et al., arXiv:1205.3005)."}, "notes": ["The bands, and so the gap, were made self-consistent with spin–orbit coupling, with no atom moved.", "The crystal has an inversion, which with time reversal keeps every level twofold, so no band's spins are split.", "Coordinates of k are in the reciprocal axes of the conventional cell.", "The remaining notes are on the crystal's structure and ground state.", "Where empty 5f levels set the gap, that in r²SCAN can be far narrower than a hybrid functional's, and we haven't tested it against measurement."], "caution": "Some of these results are doubtful; see the notes after them.", "structure": {"cell": {"a": 5.786, "c": 10.704}, "sites": [["Cs", "4d", 0, 0.5, 0.25], ["Ag", "2a", 0, 0, 0], ["Np", "2b", 0, 0, 0.5], ["O", "4e", 0, 0, 0.3268], ["O", "8h", 0.2451, 0.2451, 0]], "relaxed_in": "r²SCAN", "starting_structure": "a calculated one from the Alexandria database"}, "values": {"r²SCAN_gap_without_the_coupling_eV": 0.85, "r²SCAN_gap_with_the_coupling_eV": 0.81, "valence_top_at": "zone-boundary point k = (0.5, 0, 0.5)", "conduction_bottom_at": "near k = (0, 0, 0.99)", "valence_spin_splitting_meV": 0, "valence_spin_splitting_coefficient_α_eV_Å": 0, "conduction_spin_splitting_meV": 0, "conduction_spin_splitting_coefficient_α_eV_Å": 0}, "ground_state": {"method": "r²SCAN", "program": "dft", "energy_above_hull_meV_per_atom": 67, "magnetic_order": "none"}, "notes_on_the_results": {"notes": ["Without the coupling, neither edge is a threefold level that lies clear of the other bands, so no split-off energy is given."]}, "run_times": {"this_property": ["r²SCAN+SOC single point with band energies (10 atoms, 75 k-points, with a search for the band edges over many further k-points): 72 s on 16 vCPUs (Intel Xeon)."]}}